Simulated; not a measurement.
{"material": "amorphous SiO₂/largely crystalline HfO₂ with an oxide layer of 50% Ce and 50% Cs, at 3.6×10¹⁴ cations/cm²", "family": "thinner and thicker dipole layers between amorphous silica and largely crystalline hafnia", "design": {"dopant": "Ce", "codopant": "Cs", "share": 50, "cations": 4}, "added_cations_1e14_per_cm2": {"Ce": 1.81, "Cs": 1.81}, "method": "Learned potentials made this structure. NEP89 quenched the two films, and PET-MAD relaxed them, and then, with every mass set to 25 u, melted the middle of the stack at 5000 K, held it at 3200 K for 4.5 ps, cooled it to 1400 K in 9 ps and then to 100 K, and relaxed it. r²SCAN at 500 eV (PAW, Γ point, dipole correction) then relaxed it for up to 12 steps, towards 0.12 eV/Å. Atoms tagged 0 stayed where the potentials put them, and those tagged 2 moved as one body. The undoped stacks' and crystalline oxides' values were calculated beforehand in the DFT code, with the same PAW files. A threshold shift is the vacuum step of a blank, which is the same stack with a layer of HfO₂, less this stack's. The blank's layer has as many cations as this one. What HSE06 adds to the blank is taken from a blank with eight. No cell was tested for whether bonds still join the silica to the hafnia.", "check_against_measurements": "At this dose the method failed its check. With La, Al and Y, mean shifts from the blank were 0.165 V off, where predicting no shift gives 0.166, though the three came out in the measured order. From the stack with no layer, which wasn't the check's zero, they were 0.05 V off. The measured values were interpolated or scaled from other doses, and the other elements and quantities are unchecked at this one. No measured shift was compared for Ce. No measured shift was compared for Cs.", "limits": "There is no silicon channel, gate metal or fixed charge, and the layer was put at the interface by hand. The potentials have no explicit long-range electrostatics. PET-MAD's energies favour large dipoles more than r²SCAN's do, so it probably exaggerates differences between layers. The slab's free faces can set its gap. The melt's height is fixed by an assumed volume for each oxide, which the added thickness mostly repeats.", "note": "This is one small glass. Its step scatters from glass to glass by 0.6 to 1.2 V, depending on the layer, so only the mean of many is a prediction. A state's shares are as the DFT code divides it among the atoms, and another division would give other shares.", "zero_of_the_shifts": "The blank only adds HfO₂ to HfO₂, which should shift nothing, yet its vacuum step lies 0.21 ± 0.05 V from that of the stack with no layer, for an unknown cause. So the zero of these shifts is unsure by about that much, and those from the blank were mostly more negative than the measured ones.", "threshold_shift_of_all_cells_V": {"mean": -0.886, "standard_error": 0.075, "cells": 119, "mean_from_the_stack_with_no_layer": -0.658}, "r2SCAN": {"vacuum_step_hafnia_less_silica_eV": 2.257, "slab_gap_eV": 1.923, "highest_filled_state_shares": {"O": 0.95, "Si": 0.0, "Hf": 0.04, "Cs": 0.0, "Ce": 0.01}, "lowest_empty_state_shares": {"O": 0.05, "Si": 0.0, "Hf": 0.0, "Cs": 0.0, "Ce": 0.94}, "threshold_shift_V": -3.245, "largest_force_left_eV_per_angstrom": 0.104, "dopants": {"Ce": {"effective_coordination_number": 4.43, "oxygen_bond_angstrom": 2.207, "share_of_its_oxygens_on_Si": 0.0, "share_of_its_oxygens_on_Hf": 0.89}, "Cs": {"effective_coordination_number": 5.62, "oxygen_bond_angstrom": 3.061, "share_of_its_oxygens_on_Si": 0.36, "share_of_its_oxygens_on_Hf": 0.57}}, "Si_O_Si_bridges": 48, "oxygens_on_one_Si": 0, "O_O_bonds": 0}, "structure_from_the_learned_potentials": {"cell_angstrom": [10.5, 10.5, 28.0], "elements": "O O O O O O Si O O O O Si O Si O O O O O O Si Si O O O Si O O Si Si O O Si O O O Si Si O O O Si O Si O Si O O O O O Si Si Si O O Si Si O Si O Si O Si O O O Si O O O Si O O O Hf O O O Hf Hf Hf O O O Hf Hf O O O O O O O O O O O Hf O O Hf O Hf O Hf O O Hf Hf O O Hf O O Hf Hf Hf O O O O O Hf Hf Hf O O O O O O Hf O O O Hf Hf O O Hf Hf O O O O Cs Ce Ce O O O Cs", "tags": "100011010110110101000100011010111101001101001011100110001101101100100010121122221211212212122221111112212112212121122112222121111212211211122212111111111", "positions_angstrom": [[0.12, 5.5, 12.324], [0.661, 9.747, 7.996], [6.392, 0.08, 5.731], [7.056, 6.276, 7.621], [9.26, 1.108, 11.613], [6.571, 4.418, 9.47], [3.548, 4.322, 8.243], [1.227, 0.278, 12.388], [1.014, 5.761, 5.373], [1.822, 9.169, 10.404], [6.05, 7.952, 12.576], [2.032, 4.522, 5.672], [4.02, 6.8, 11.5], [6.572, 9.376, 9.767], [0.21, 8.219, 5.878], [8.613, 2.116, 9.292], [8.786, 9.761, 6.721], [3.637, 5.358, 9.462], [6.623, 9.384, 8.146], [3.448, 2.837, 8.89], [7.683, 5.137, 8.552], [4.632, 8.269, 11.721], [4.848, 4.446, 7.274], [6.923, 8.059, 5.796], [3.56, 4.6, 5.02], [10.319, 6.04, 9.317], [5.012, 4.293, 11.549], [0.083, 6.417, 7.785], [1.567, 10.253, 9.23], [8.781, 2.547, 7.746], [7.461, 8.138, 10.4], [2.517, 4.638, 11.772], [1.868, 9.306, 12.018], [3.443, 9.111, 12.482], [0.452, 0.403, 5.618], [0.618, 2.887, 11.834], [10.4, 6.648, 6.174], [6.131, 1.59, 6.299], [0.665, 4.741, 9.859], [8.857, 7.473, 12.525], [1.228, 3.154, 5.223], [0.964, 4.417, 11.429], [7.602, 1.926, 6.858], [0.953, 1.858, 6.184], [0.069, 7.235, 10.39], [5.069, 4.354, 5.667], [8.758, 5.736, 9.583], [5.082, 9.053, 10.374], [7.276, 2.874, 11.451], [2.431, 1.623, 6.794], [10.278, 2.245, 7.238], [0.367, 1.324, 11.449], [8.005, 1.592, 10.687], [3.51, 1.493, 7.986], [5.62, 2.829, 5.347], [5.017, 1.381, 7.452], [7.395, 7.294, 11.8], [6.561, 4.302, 11.081], [8.871, 6.285, 5.688], [3.807, 5.272, 11.061], [0.819, 1.03, 9.925], [7.275, 6.494, 6.029], [7.16, 5.674, 11.738], [10.372, 7.091, 11.998], [2.263, 4.556, 7.284], [8.531, 4.134, 7.614], [7.037, 0.32, 10.397], [10.399, 9.663, 6.551], [6.222, 5.468, 5.274], [3.064, 0.186, 8.795], [0.925, 8.136, 12.668], [7.186, 9.444, 6.61], [4.416, 6.08, 15.48], [4.029, 10.256, 22.967], [5.845, 6.791, 17.467], [9.276, 8.222, 18.93], [9.265, 2.61, 20.966], [7.525, 7.816, 22.922], [7.531, 10.259, 22.97], [5.776, 3.857, 22.55], [5.798, 2.802, 18.803], [7.528, 1.199, 21.445], [7.521, 1.503, 19.192], [5.821, 4.259, 17.258], [4.027, 2.563, 22.917], [0.604, 0.194, 17.696], [4.031, 6.444, 21.444], [9.278, 0.08, 21.156], [4.035, 6.716, 19.269], [4.026, 5.007, 22.975], [9.711, 9.221, 16.891], [2.271, 2.603, 20.965], [0.531, 5.003, 22.98], [9.273, 7.857, 20.964], [5.78, 0.08, 21.153], [0.536, 3.969, 18.977], [7.618, 6.18, 15.566], [5.364, 9.314, 16.939], [2.27, 2.906, 18.795], [7.5, 6.736, 19.371], [0.141, 6.222, 15.545], [5.781, 9.108, 22.542], [5.774, 2.607, 20.962], [3.995, 5.475, 17.546], [7.526, 5.008, 22.979], [9.261, 2.808, 18.783], [2.312, 6.747, 17.379], [0.521, 2.561, 22.92], [9.275, 3.858, 22.554], [5.785, 8.192, 18.885], [5.78, 5.328, 21.16], [2.277, 1.471, 17.323], [7.528, 6.447, 21.45], [4.019, 3.97, 18.998], [4.049, 9.269, 19.189], [2.282, 9.105, 22.543], [0.532, 6.441, 21.447], [9.176, 7.518, 15.698], [2.278, 9.487, 17.305], [2.287, 7.852, 20.958], [7.521, 2.565, 22.923], [4.035, 7.814, 22.915], [9.279, 5.331, 21.168], [2.278, 8.086, 18.846], [4.028, 1.194, 21.442], [0.608, 5.488, 17.481], [0.502, 9.296, 19.172], [7.536, 9.239, 18.689], [0.542, 1.45, 19.324], [0.536, 7.812, 22.914], [7.552, 8.776, 15.21], [2.28, 5.325, 21.157], [9.279, 9.11, 22.548], [0.541, 6.728, 19.246], [9.536, 1.465, 17.231], [0.529, 10.252, 22.973], [7.506, 5.398, 17.717], [3.942, 0.184, 17.738], [7.525, 3.978, 19.143], [2.276, 0.077, 21.154], [0.527, 1.193, 21.447], [2.277, 3.857, 22.55], [9.156, 6.804, 17.536], [5.781, 7.856, 20.958], [5.475, 1.488, 17.257], [2.292, 4.275, 17.148], [4.879, 3.009, 14.736], [7.495, 0.242, 16.768], [5.79, 7.564, 15.374], [7.401, 1.286, 15.198], [3.995, 1.451, 19.346], [9.224, 4.289, 17.276], [9.242, 3.48, 14.55]]}, "structure_after_r2SCAN": {"cell_angstrom": [10.5, 10.5, 28.0], "elements": "O O O O O O Si O O O O Si O Si O O O O O O Si Si O O O Si O O Si Si O O Si O O O Si Si O O O Si O Si O Si O O O O O Si Si Si O O Si Si O Si O Si O Si O O O Si O O O Si O O O Hf O O O Hf Hf Hf O O O Hf Hf O O O O O O O O O O O Hf O O Hf O Hf O Hf O O Hf Hf O O Hf O O Hf Hf Hf O O O O O Hf Hf Hf O O O O O O Hf O O O Hf Hf O O Hf Hf O O O O Cs Ce Ce O O O Cs", "tags": "100011010110110101000100011010111101001101001011100110001101101100100010121122221211212212122221111112212112212121122112222121111212211211122212111111111", "positions_angstrom": [[0.103, 5.527, 12.334], [0.661, 9.747, 7.996], [6.392, 0.08, 5.731], [7.056, 6.276, 7.621], [9.261, 1.098, 11.588], [6.56, 4.428, 9.452], [3.548, 4.322, 8.243], [1.237, 0.317, 12.369], [1.014, 5.761, 5.373], [1.805, 9.182, 10.403], [6.005, 7.972, 12.487], [2.032, 4.522, 5.672], [3.965, 6.843, 11.428], [6.562, 9.378, 9.768], [0.21, 8.219, 5.878], [8.616, 2.098, 9.277], [8.786, 9.761, 6.721], [3.625, 5.376, 9.433], [6.623, 9.384, 8.146], [3.448, 2.837, 8.89], [7.683, 5.137, 8.552], [4.601, 8.296, 11.66], [4.848, 4.446, 7.274], [6.923, 8.059, 5.796], [3.56, 4.6, 5.02], [10.314, 6.077, 9.344], [4.993, 4.322, 11.504], [0.083, 6.417, 7.785], [1.56, 10.268, 9.242], [8.781, 2.547, 7.746], [7.435, 8.123, 10.362], [2.501, 4.665, 11.751], [1.856, 9.332, 12.026], [3.443, 9.15, 12.448], [0.452, 0.403, 5.618], [0.595, 2.914, 11.815], [10.4, 6.648, 6.174], [6.131, 1.59, 6.299], [0.655, 4.772, 9.862], [8.81, 7.531, 12.504], [1.228, 3.154, 5.223], [0.94, 4.449, 11.442], [7.602, 1.926, 6.858], [0.953, 1.858, 6.184], [0.034, 7.258, 10.428], [5.069, 4.354, 5.667], [8.753, 5.752, 9.566], [5.049, 9.084, 10.312], [7.27, 2.884, 11.403], [2.431, 1.623, 6.794], [10.278, 2.245, 7.238], [0.363, 1.351, 11.443], [8.001, 1.59, 10.686], [3.51, 1.493, 7.986], [5.62, 2.829, 5.347], [5.017, 1.381, 7.452], [7.36, 7.305, 11.787], [6.549, 4.31, 11.071], [8.871, 6.285, 5.688], [3.785, 5.302, 11.042], [0.82, 1.057, 9.909], [7.275, 6.494, 6.029], [7.159, 5.681, 11.714], [10.344, 7.122, 12.064], [2.263, 4.556, 7.284], [8.531, 4.134, 7.614], [7.037, 0.319, 10.376], [10.399, 9.663, 6.551], [6.222, 5.468, 5.274], [3.064, 0.186, 8.795], [0.916, 8.178, 12.665], [7.186, 9.444, 6.61], [3.943, 6.57, 15.269], [3.556, 10.82, 22.753], [5.37, 7.297, 17.273], [8.809, 8.747, 18.721], [8.792, 3.173, 20.752], [7.052, 8.38, 22.708], [7.058, 10.822, 22.756], [5.303, 4.421, 22.336], [5.335, 3.33, 18.598], [7.055, 1.762, 21.231], [7.06, 2.05, 18.964], [5.364, 4.768, 17.051], [3.554, 3.127, 22.703], [0.132, 0.718, 17.488], [3.558, 7.007, 21.23], [8.805, 0.643, 20.942], [3.558, 7.272, 19.047], [3.553, 5.57, 22.761], [9.292, 9.724, 16.648], [1.798, 3.167, 20.751], [0.058, 5.566, 22.766], [8.8, 8.421, 20.75], [5.307, 0.644, 20.939], [0.072, 4.526, 18.751], [7.153, 6.694, 15.366], [4.88, 9.82, 16.712], [1.801, 3.438, 18.577], [7.038, 7.291, 19.148], [-0.318, 6.738, 15.268], [5.308, 9.672, 22.328], [5.301, 3.17, 20.748], [3.521, 6.009, 17.344], [7.053, 5.571, 22.765], [8.786, 3.331, 18.578], [1.833, 7.271, 17.17], [0.048, 3.124, 22.706], [8.802, 4.421, 22.34], [5.326, 8.726, 18.678], [5.307, 5.891, 20.946], [1.808, 1.998, 17.09], [7.055, 7.01, 21.236], [3.545, 4.518, 18.776], [3.589, 9.817, 18.987], [1.809, 9.669, 22.329], [0.059, 7.004, 21.233], [8.727, 8.027, 15.5], [1.812, 10.009, 17.098], [1.814, 8.416, 20.744], [7.048, 3.128, 22.709], [3.562, 8.377, 22.701], [8.806, 5.894, 20.954], [1.809, 8.619, 18.642], [3.555, 1.758, 21.228], [0.141, 6.018, 17.286], [0.023, 9.846, 18.967], [7.076, 9.761, 18.412], [0.07, 2.007, 19.091], [0.064, 8.375, 22.7], [7.119, 9.288, 14.97], [1.807, 5.889, 20.943], [8.806, 9.673, 22.334], [0.07, 7.28, 19.028], [9.052, 1.972, 16.997], [0.056, 10.816, 22.759], [7.039, 5.919, 17.514], [3.478, 0.705, 17.541], [7.058, 4.524, 18.943], [1.803, 0.641, 20.94], [0.054, 1.756, 21.233], [1.804, 4.42, 22.336], [8.716, 7.304, 17.328], [5.308, 8.419, 20.744], [5.032, 1.983, 17.056], [1.821, 4.792, 16.915], [4.327, 3.477, 14.677], [7.021, 0.765, 16.504], [5.341, 8.057, 15.201], [6.886, 1.814, 14.903], [3.518, 2.006, 19.118], [8.75, 4.794, 17.062], [8.953, 3.787, 14.501]]}, "run_times": ["melt and quench of 2 cells with the learned potential PET-MAD, 64 runs (153 atoms): 3,071 to 5,132 s each on 4 vCPUs (AMD EPYC, Intel Xeon).", "r²SCAN relaxation, 125 runs (153 atoms): 310 to 4,930 s each on 16 vCPUs (AMD EPYC, Intel Xeon).", "HSE06 single point, 4 runs (153 atoms): 398 to 984 s each on 16 vCPUs (AMD EPYC, Intel Xeon).", "r²SCAN relaxation, with no result as it passed its time limit: 21,604 s on 16 vCPUs (AMD EPYC)."]}